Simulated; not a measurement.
{"formula": "NaSrVO4", "space_group": "P2_1/c", "property": "band gap", "method": {"name": "HSE06, without phonons or spin–orbit coupling, but for the values that name the coupling", "program": "dft"}, "notes": ["Coordinates of k are in the reciprocal axes of the conventional cell."], "structure": {"cell": {"a": 5.709, "b": 7.198, "c": 10.891, "beta": 116.76}, "sites": [["Na", "4e", 0.2073, 0.1715, 0.4255], ["Sr", "4e", 0.4844, 0.0053, 0.2023], ["V", "4e", 0.1503, 0.7288, 0.4204], ["O", "4e", 0.1739, 0.2429, 0.6965], ["O", "4e", 0.2171, 0.6896, 0.0807], ["O", "4e", 0.2232, 0.0008, 0.936], ["O", "4e", 0.3606, 0.6636, 0.8699]], "relaxed_in": "r²SCAN", "starting_structure": "a calculated one from the Open Quantum Materials Database"}, "values": {"band_gap_eV": 5.44, "gap_type": "direct", "valence_top_at": "zone-boundary point k = (0.5, 0, 0)", "conduction_bottom_at": "zone-boundary point k = (0.5, 0, 0)", "least_direct_gap_eV": 5.44, "band_gap_with_spin_orbit_eV": 5.44}, "ground_state": {"method": "r²SCAN", "program": "dft", "energy_above_hull_meV_per_atom": 0, "band_gap_eV": 4.2, "magnetic_order": "none"}, "notes_on_the_results": {"notes": ["The conduction bands are as low at a point near k = (0, 0.33, 0), to within 0.01 eV.", "Spin–orbit coupling doesn't change the gap in r²SCAN on this structure, and so is taken not to change HSE06's."], "on_the_method": {"known_error": "In our tests on 35 oxides of early transition metals to which it gave over 4 eV, HSE06's gap was always wider than the measured one, mostly an edge of absorption, by 1.0 eV on average."}}, "run_times": {"this_property": ["HSE06 single point with band energies (28 atoms, 18 k-points, bands at 9 k-points): 52 s on 16 vCPUs (Intel Xeon).", "r²SCAN+SOC single point with band energies (28 atoms, 24 k-points, with a search for the band edges over many further k-points): 34 s on 16 vCPUs (Intel Xeon).", "Together these used 23 vCPU-minutes.", "Of these, the runs added for a study of the band edges with spin–orbit coupling (methods run: r²SCAN+SOC) used 9.1 vCPU-minutes.", "A calculation may also rest on runs that weren't added for it."]}}